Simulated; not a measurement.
{"formula": "BaPd5Au7", "space_group": "Imm2", "property": "optical response and colour of a metal", "method": {"name": "r²SCAN", "program": "dft", "known_error": "In our tests on 21 metals, its reflectance near 633 nm missed the measured one by 4 percentage points in the median, but by 19 to 28 in copper, TiN and AuAl₂, and in an earlier test by 38 in VN."}, "notes": ["The spectrum is that of independent particles, without local fields or spin–orbit coupling. The free electrons' damping isn't calculated, but taken as 0.1 eV. The transitions between bands are smeared by 0.1 eV, and their lifetimes, which would smooth peaks and dips, are left out.", "A reflectance is a flat surface's at normal incidence, and the colour is that of its mirror reflection in daylight. They and ε are means over polarisations. The film is free-standing and has that mean ε, and the sunlight is AM1.5G. The sphere is far smaller than the wavelength, and a value for a range is a mean over photon energy.", "r²SCAN puts the filled d bands of Au too high, so any transitions from them begin too low, in a true metal by some tenths of an eV.", "The lowest plasmon is taken as the first energy at which ε₁ rises through zero with an ε₂ under 2, or under 5 if that zero is sharp."], "values": {"unscreened_plasma_energy_of_free_electrons_eV": 3.97, "least_unscreened_plasma_energy_over_polarisations_eV": 3.72, "polarisation_of_plasmon_and_onset": "none, as they are those of the mean ε", "lowest_plasmon_eV": null, "interband_onset_eV": null, "reflectance_percent": {"450 nm": 47, "550 nm": 50, "633 nm": 55, "650 nm": 56}, "permittivity_at_633_nm": {"ε1": -4.4, "ε2": 14}, "interband_ε2": {"0.5 eV": 96, "0.75 eV": 50, "1 eV": 28, "1.25 eV": 22, "1.5 eV": 19, "2 eV": 14, "3 eV": 10, "5 eV": 5.7}, "plasmonic_quality_−ε1/ε2_at_633_nm": 0.3, "colour_CIELAB": {"L*": 77, "a*": 2, "b*": 4, "C*": 5}, "sunlight_absorbed_by_an_opaque_piece_percent": 39, "daylight_through_a_10_nm_film_percent": 32, "width_of_hyperbolic_range_eV": 0.0, "absorption_of_a_small_sphere_in_water_um2_per_um3": {"400 to 700 nm": 21, "700 to 1350 nm": 6.2}, "mean_interband_ε2_from_800_to_2500_nm": 38}, "structure": {"cell": {"a": 5.491, "b": 9.361, "c": 9.354}, "sites": [["Ba", "2a", 0, 0, 0], ["Pd", "2b", 0, 0.5, 0.2653], ["Pd", "8e", 0.2502, 0.2496, 0.7514], ["Au", "2a", 0, 0, 0.3473], ["Au", "2a", 0, 0, 0.6595], ["Au", "2b", 0, 0.5, 0.7265], ["Au", "4d", 0, 0.2754, 0.5005], ["Au", "4d", 0, 0.3483, 0.0025]], "relaxed_in": "r²SCAN", "starting_structure": "a calculated one from the Alexandria database"}, "ground_state": {"method": "r²SCAN", "program": "dft", "energy_above_hull_meV_per_atom": 53, "magnetic_order": "none"}, "notes_on_the_results": {"notes": ["The free electrons' plasma energy is 3.97 eV (4.1 along a, 4.1 along b and 3.7 along c). The mean ε₁ first rises through zero at 7.09 eV, but with an ε₂ of 3.0 that is too damped to count as a plasmon. With such a loss a zero counts only if its width is under a fifth of its energy, and this one's width is 4.19 eV. The mean ε has no plasmon up to 24 eV.", "The mean ε₂ of the transitions between bands is already over 1 at 0.3 eV, the lowest energy that is looked at, so no onset is given.", "At 633 nm, depending on the polarisation, it reflects 53% along a, 57% along b and 56% along c, a contrast of 4 points.", "The absorption of a small sphere of it in water has no strong, clear peak between 0.5 and 5 eV, but rises to 86 μm² per μm³ by 5 eV. The sphere's plasmon needs ε₁ near −3.5 and a small ε₂.", "From 2.87 eV to 3.31 eV, ε₁ is negative for one polarisation and positive for another, and that is the widest of several such stretches. But to count as hyperbolic it has to be larger in size than ε₂ in both, and no such range is 0.05 eV wide. Within that stretch it comes nearest at 3.04 eV, where ε is −1.2 + 10i along a, 0.33 + 10i along b and −1.5 + 11i along c."]}, "run_times": {"this_property": ["r²SCAN single point with independent-particle optics (13 atoms, 256 k-points, 128-point k-mesh for the optics, 219 bands, k·p interpolation between the k-points): 3.9 min on 4 vCPUs (Intel Xeon)."]}}